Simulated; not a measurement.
{"formula": "WSe2", "space_group": "P6_3/mmc", "property": "a dopant's or impurity's charge states, levels and formation energy", "of": {"defect": "interstitial F"}, "series": ["Guests between the atoms in WSe2 (P6_3/mmc)", "F between the atoms in different crystals"], "results": {"r²SCAN+rVV10": {"method": {"name": "r²SCAN+rVV10 supercell at one k-point, searched from several starting structures in PBEsol, corrected for its size, and set against HSE06's band edges, with the energies of the states that are stable or nearly so from a larger supercell of 114 atoms at four k-points", "program": "VASP 6.6.1 for the supercells and the alignment of the band edges, and our DFT code for the host's permittivities, gap in HSE06 and competing phases, with our own scripts for the search, the relaxations and the size correction", "known_error": "As it's run here, against 10 measured levels of interstitials (all in Si or Ge), this method was 0.08 eV off on average, or 7% of the gap (18% at worst), where guessing mid-gap is 27% off. Any that it didn't find in the gap (2) count as at its edge. That passed our mark. The tests of the method as it's run here weren't blind: the calculation, and our rules for which values count, were refined after results on those cases had been seen, though nothing was fitted to them. Formation energies were checked only for 8 interstitial 3d metals in Si, and were 0.43 eV (16%) from measured ones on average, and mostly too low.", "formation_energies": "They are VASP's, all raised by 0.05 eV, which is our DFT code's difference from it on single points at a charge of −1, each with its own elements. That is because VASP's PAW files here are lighter."}, "values": {"host_band_gap_in_HSE06_eV": 1.5, "stable_charges": [0, -1], "transition_levels": [{"charges": "0/-1", "rests_on": "a hydrogen-like model with r²SCAN's band mass", "above_valence_band_eV": 0.09, "below_conduction_band_eV": 1.41, "kind": "shallow acceptor"}], "formation_energy_with_fermi_level_at_valence_band_top_eV": {"+1": 2.75, "0": 2.34, "-1": 2.43}, "formation_energy_with_fermi_level_in_mid_gap_eV": 1.68, "growth_for_these_energies": {"favours_the_defect": "most", "chemical_potentials_from_elements_at_0_K_eV": {"F": -3.09}, "in_equilibrium_with": ["elemental Se", "solid WF₆ from the Materials Project"]}}, "bader_charges": {"method": "Bader's partition of r²SCAN+rVV10's density in our DFT code, on VASP's structures and spins, in units of e. They are usually much smaller than formal charges.", "by_the_cell's_charge": {"−1": {"guest": -0.76, "nearest_neighbours": [{"element": "Se", "count": 6, "mean_charge": -0.48, "in_the_perfect_crystal": -0.59}]}}}, "second_code": {"method": "Our DFT code repeated the stable states in r²SCAN+rVV10 as single points on VASP's structures and spins, with its own PAW files and its own energies of the elements. It then searched each for a lower electronic state, with the spin free and the atoms held. The structures, the band edges, any change in a larger supercell and any hydrogen-like estimate are taken from the first calculation, so those aren't checked.", "formation_energy_from_the_elements_in_mid_gap": {"VASP_eV": -1.46, "dft_eV": -1.41, "difference_as_percent": 3.2}, "search_by_charge": {"−1": "It found no state more than 0.05 eV lower."}}}, "HSE06": {"method": {"name": "HSE06 supercell at one k-point, with the atoms relaxed from where r²SCAN+rVV10 left them after a search in PBEsol, and corrected for its size, with r²SCAN+rVV10's changes of energy in a larger supercell of 114 atoms at four k-points", "program": "Our DFT code, after the semilocal runs in VASP 6.6.1, with our own scripts for the search, the relaxations and the size correction", "known_error": "As it's run here, against 9 measured levels of interstitials (all in Si or Ge), this method was 0.13 eV off on average, or 12% of the gap (28% at worst), where guessing mid-gap is 26% off. Any that it didn't find in the gap (2) count as at its edge. That missed our pass mark, since it lacked over a fifth of the levels. It gave no value for 1 more. The tests of the method as it's run here weren't blind: the calculation, and our rules for which values count, were refined after results on those cases had been seen, though nothing was fitted to them."}, "values": {"host_band_gap_eV": 1.51, "stable_charges": [0, -1], "transition_levels": [{"charges": "0/-1", "rests_on": "a hydrogen-like model with r²SCAN's band mass", "above_valence_band_eV": 0.09, "below_conduction_band_eV": 1.42, "kind": "shallow acceptor"}]}}, "DD-RSH-CAM": {"method": {"name": "DD-RSH-CAM supercell at one k-point, with the atoms relaxed from where r²SCAN+rVV10 left them after a search in PBEsol, and corrected for its size, with r²SCAN+rVV10's changes of energy in a larger supercell of 114 atoms at four k-points", "program": "Our DFT code, after the semilocal runs in VASP 6.6.1, with our own scripts for the search, the relaxations and the size correction", "known_error": "As it's run here, against 9 measured levels of interstitials (all in Si or Ge), this method was 0.23 eV off on average, or 20% of the gap (54% at worst), and mostly too high, where guessing mid-gap is 26% off. Any that it didn't find in the gap (2) count as at its edge. That missed our pass mark, since it lacked over a fifth of the levels. It gave no value for 1 more. The tests of the method as it's run here weren't blind: the calculation, and our rules for which values count, were refined after results on those cases had been seen, though nothing was fitted to them."}, "values": {"host_band_gap_eV": 1.51, "stable_charges": [0, -1], "transition_levels": [{"charges": "0/-1", "rests_on": "a hydrogen-like model with r²SCAN's band mass", "above_valence_band_eV": 0.09, "below_conduction_band_eV": 1.42, "kind": "shallow acceptor"}]}}}, "agreement": "The functionals r²SCAN+rVV10, HSE06 and DD-RSH-CAM agree that this defect can turn negative (an acceptor level), and that it is stable at a charge of 0 and −1. A level counts here however deep it is, and needn't dope the crystal. The one level that can be compared is (0/−1): r²SCAN+rVV10, HSE06 and DD-RSH-CAM make it shallow by the same hydrogen-like model, and differ by under 1% of the gap. These results aren't independent: the hybrids start from r²SCAN+rVV10's structures and spins, or from each other's, and try no other charge, and r²SCAN+rVV10 takes HSE06's band edges.", "formation_energy_from_the_elements_in_mid_gap": {"about": "The guest comes from its element at 0 K, and any atom that it replaces returns to its own, so no compound limits their chemical potentials. The Fermi level is in the middle of HSE06's gap, and each method has its own lowest charge there. The elements have r²SCAN's structures and magnetic orders in each method, but for weak moments and moves worth under 0.05 eV, and any change that r²SCAN found in a larger supercell is added in each. Unless it's noted otherwise, the r²SCAN and rev-vdW-DF2 values are VASP's, shifted by our DFT code's difference from it on single points in r²SCAN. The HSE06 value comes from the same code and supercells as its levels, with no dispersion forces. The rev-vdW-DF2 value comes from single points in VASP on r²SCAN's structures and spins, at each charge within 0.5 eV of the lowest in r²SCAN. HSE06's and rev-vdW-DF2's formation energies haven't been checked against measurements.", "r²SCAN+rVV10": {"program": "VASP, shifted towards our DFT code", "charge": -1, "energy_eV": -1.41}, "HSE06": {"program": "our DFT code", "charge": -1, "energy_eV": -1.07, "by_charge_with_fermi_level_at_valence_band_top_eV": {"−1": -0.32}}, "rev-vdW-DF2": {"program": "VASP, shifted towards our DFT code", "charge": -1, "energy_eV": -1.46}, "agreement": {"on_the_sign": "they agree", "spread_eV": 0.39, "spread_as_percent_of_the_mean_size": 30}}, "explaining_quantities": {"about": "These are for the first supercell, and the charges that came out stable, except those whose energy is only an estimate. Each functional relaxes from the last one's structure, and stops once it's predicted to gain under 8 meV more (16 in r²SCAN, after its first step), so distances may be a few hundredths of an Å off its own minimum, or still the last one's. One k-point can split bonds that should be equal, by as much as 6% for a soft centre in a narrow gap, and so a splitting of that size doesn't show a real distortion. A guest's move off its site may be false too. Orbitals are Kohn–Sham ones at the supercell's one k-point, which misses the band edges, and count from that functional's own valence-band top with no correction for the cell's charge, so they aren't transition levels. The nearest atoms needn't all be bonded.", "host_band_edges_on_r²SCAN+rVV10's_structure_with_the_mean_potentials_aligned": {"r²SCAN+rVV10": {"valence_band_top_eV": 0.0, "conduction_band_bottom_eV": 1.12}, "HSE06": {"valence_band_top_eV": -0.2, "conduction_band_bottom_eV": 1.3}}, "host_static_permittivity_in_r²SCAN_principal_values": [6.3, 14.6, 14.6], "r²SCAN+rVV10": {"moments_and_shares": "within VASP's atomic spheres", "by_charge": {"-1": {"no_atom_moved_in_this_functional": true, "nearest_atoms_Å": {"Se": [2.54, 2.55, 2.57, 2.57, 2.58, 2.59]}, "largest_move_of_a_host_atom_Å": 0.09, "the_cell's_moment_μB": 0, "highest_filled_orbital": {"eV": -0.21, "percent_on_the_guest": 2}, "lowest_empty_orbital": {"eV": 1.49, "percent_on_the_guest": 0}}}}, "HSE06": {"moments_and_shares": "Hirshfeld's and Voronoi's, in our DFT code", "by_charge": {"-1": {"no_atom_moved_in_this_functional": true, "nearest_atoms_Å": {"Se": [2.55, 2.56, 2.58, 2.58, 2.59, 2.59]}, "largest_move_of_a_host_atom_Å": 0.09, "the_cell's_moment_μB": 0, "highest_filled_orbital": {"eV": -0.25, "percent_on_the_guest": 1}, "lowest_empty_orbital": {"eV": 1.9, "percent_on_the_guest": 0}}}}, "DD-RSH-CAM": {"moments_and_shares": "Hirshfeld's and Voronoi's, in our DFT code", "by_charge": {"-1": {"nearest_atoms_Å": {"Se": [2.55, 2.56, 2.58, 2.58, 2.58, 2.58]}, "largest_move_of_a_host_atom_Å": 0.08, "the_cell's_moment_μB": 0, "highest_filled_orbital": {"eV": -0.24, "percent_on_the_guest": 1}, "lowest_empty_orbital": {"eV": 1.9, "percent_on_the_guest": 0}}}}}, "structure": {"host": {"relaxed_in": "r²SCAN+rVV10", "relaxed_by": "our DFT code", "cell": {"a": 3.3, "c": 13.151}, "sites": [["W", "2c", "1/3", "2/3", 0.25], ["Se", "4f", "1/3", "2/3", 0.6234]], "starting_structure": "a measured one from the Crystallography Open Database"}, "defect_in_r²SCAN+rVV10": {"supercell_vectors_Å": [[9.9, 0.0, 0.0], [4.95, 8.574, 0.0], [0.0, 0.0, 13.151]], "the_16_nearest_atoms_from_the_guest_by_charge_Å": {"-1": [["Se", 0.01, -1.91, 1.68], ["Se", -1.65, 0.98, 1.68], ["Se", -1.67, -0.96, -1.71], ["Se", 1.68, 0.99, 1.68], ["Se", 1.68, -0.95, -1.71], ["Se", 0.01, 1.94, -1.71], ["W", -1.64, -0.94, 3.33], ["W", 1.65, -0.94, 3.33], ["W", 0.01, 1.92, 3.33], ["W", 0.01, -1.89, -3.35], ["W", -1.63, 0.96, -3.35], ["W", 1.66, 0.97, -3.36], ["Se", -3.28, -1.88, 1.67], ["Se", 3.31, -1.88, 1.66], ["Se", 0.01, -3.8, -1.69], ["Se", -3.29, 1.91, -1.69]]}}}, "notes": {"on all the methods": ["Charges from +1 to −1 were calculated, in a supercell of 54 atoms whose images lie 9.9 Å apart. There, at one mean-value k-point, away from Γ, VASP relaxed 25 defect structures with PBEsol, and then, with r²SCAN+rVV10, the best at each charge that the defect held. A relaxation stops, often at its first step in the second functional, once it is predicted to gain under 4 meV more in the first or 8 meV in the second (16 after its first step), and that gain is counted. One that runs out of steps may have up to 50 meV left. The size correction (after Kumagai and Oba) uses a static permittivity of 6.4 to 14.6 by axis. That correction takes the crystal as uniform, and served for the search's comparisons of sites, structures and spins in PBEsol and r²SCAN+rVV10, and for relaxation energies. For the formation energies and levels it was then replaced, in each functional and supercell, by a like correction for a Gaussian charge in a stack of dielectric slabs, one for each layer, with 0.7 Å of vacuum between them and the same overall permittivities. That includes a dipole across the nearest gap between layers, whose size was matched to the far atoms' potentials. None of the tests against measurements used the slabs. Of the structures in PBEsol, 12 began from random places, at a charge of −1. Where PBEsol left other forms near the best there, the lowest few were relaxed in r²SCAN+rVV10 too. Last, two in PBEsol began from the best structure of a nearby charge. That stage found no clearly lower state that is counted.", "Each layer's mean position in its plane was held, since in a supercell one defect can make whole layers slide, as it couldn't in a large crystal.", "Only its likeliest places and some random ones were calculated, so a lower one may have been missed.", "A guest that takes a host atom's site, and leaves that atom between the others, can count as this defect too, but the search often misses such forms. The values aren't compared with those of the two as separate defects, which may cost less.", "Only the nearest neighbours are listed, so longer bonds may be left out.", "Every value leaves out spin–orbit coupling, which in r²SCAN+rVV10 narrows the host's gap by 0.08 eV (7%).", "The host was relaxed with its symmetry kept. On a coarser k-mesh that both codes took, VASP's gap with the supercell's PAW files differs from our DFT code's in HSE06 by +0.019 eV (+1.3%), and in DD-RSH-CAM by +0.040 eV (+2.7%).", "DD-RSH-CAM's share of exact exchange comes from the electronic permittivity in r²SCAN, and wasn't made self-consistent. Fitted to the screening in the random-phase approximation on r²SCAN's bands, its inverse range is 1.36 Å⁻¹.", "The search can still miss a lower structure. In 91 settled defects of a random sample, twelve further random starting structures at each charge that they held lowered the least energy at some Fermi level by over 0.1 eV in 11, in r²SCAN's first supercell. The median of those falls was 0.4 eV (17% of the gap), and the largest 1.9 eV. Counting unstable charges too, 27 of 424 states fell by over 0.1 eV. This record's values include no such further random structures.", "To scale any error here, 0.1 eV is 6.7% of this crystal's gap in HSE06. The tests and other runs of ours that the methods' notes cite mostly used earlier builds of the programs."], "on r²SCAN+rVV10": ["Aligned by the mean electrostatic potential, HSE06's valence-band top lies 0.20 eV below r²SCAN+rVV10's, and its conduction-band bottom 0.18 eV above r²SCAN+rVV10's, whose gap is 1.12 eV with the supercell's settings. Unless it is said below, a deep level stays put while those edges move, so its depth changes by that edge's shift.", "With r²SCAN+rVV10, VASP also relaxed the states that are stable or nearly so in a larger supercell, of 114 atoms whose images lie 14.4 Å apart, and corrected them likewise. That changed their energies by +0.01 eV at −1. In that cell they and the perfect crystal were last relaxed with four k-points in place of one, which by itself changed their energies by up to 0.01 eV. The results include those changes, while the structures are the first cell's. Any other charge takes the change of the nearest one that was repeated. Counting from the valence-band top, the first cell alone gave (0/−1) shallow, about 0.093 eV from the valence-band top by a hydrogen-like model.", "The level (0/−1) is shallow: no deeper state of its hole was found by a search that began in PBEsol, and a hydrogen-like model with a calculated band mass of 0.84 free-electron masses binds it by roughly 0.093 eV. No positive state was found to be stable in the gap (though the crossing (+1/−1) lies only 0.16 eV inside the valence band).", "At a charge of −1, it has 6 Se at 2.54 to 2.59 Å.", "At a charge of +1 it or the atoms near it can rearrange, but the best such structure that was found misses being stable by 0.41 eV where it comes nearest: it has 1 Se at 1.80 Å, and two Se have formed a bond of 2.86 Å.", "From its element at 0 K, whatever else that would form, it costs 3.09 eV less.", "F₂ is taken as no richer than at 1000 K and 1 bar, and all else is at 0 K.", "The chemical potentials rest on energies at 0 K in r²SCAN+rVV10, by our DFT code, of the elements, the host and any competing phases, each relaxed within its symmetry and searched for lower magnetic states in small cells. Those phases were picked from lists of known and predicted crystals by earlier calculations and learned potentials' estimates, so one may have been missed. Unmeasured cells that seem to be only the host with a little of the guest weren't counted.", "The potentials depend on a compound that is made of molecules, and is counted as a solid at 0 K. If it's a gas in a real growth, the defect's cost could differ by an eV or more."], "on HSE06": ["Our DFT code then relaxed the perfect cell and three of the defect's structures in HSE06, on the same lattice but without dispersion forces. The perfect cell's atoms moved by up to 0.01 Å, which gained 0.04 eV, and the defect's structures were given the same moves beforehand. The valence-band top and the gap of 1.51 eV are HSE06's by our DFT code for the crystal's own cell, whose atoms were relaxed likewise, but on a k-mesh and with its symmetry kept. That widened the gap by 0.01 eV.", "At each structure's end our DFT code searched for a lower electronic state, with the net spin free. The atoms were held in that search, so it can miss a state that is lower only once they have moved. For the states that count it found none more than 0.03 eV lower.", "With r²SCAN+rVV10, VASP also relaxed the states that are stable or nearly so in a larger supercell, of 114 atoms whose images lie 14.4 Å apart, and corrected them likewise. That changed their energies by +0.01 eV at −1. In that cell they and the perfect crystal were last relaxed with four k-points in place of one, which by itself changed their energies by up to 0.01 eV. HSE06 wasn't run in that cell, and its energies at those charges are given the same changes. Any other charge takes the change of the nearest one that was repeated.", "As the Fermi level rises through the gap, the defect's charge goes from 0 to −1. (0/−1) is shallow: no deeper state of its hole was found, and a hydrogen-like model with a calculated band mass of 0.84 free-electron masses binds it by roughly 0.093 eV. No positive state was found to be stable in the gap (though the crossing (+1/−1) lies only 0.11 eV inside the valence band).", "Counting from the valence-band top, the study from r²SCAN+rVV10's energies, in HSE06's gap of 1.50 eV on r²SCAN's structure, has (0/−1) shallow, about 0.093 eV from the valence-band top by a hydrogen-like model.", "At a charge of −1, it has 6 Se at 2.55 to 2.59 Å.", "At a charge of +1 it can rearrange, but the best such structure that was found misses being stable by 0.32 eV where it comes nearest: it has 1 Se at 1.75 Å, and two Se have formed a bond of 2.83 Å.", "In HSE06 some of the charge is in a band at a charge of 0, so that state is left out.", "The defect's own relaxation in HSE06 gained 0.06 eV at +1 and 0.00 eV at −1.", "These further numbers aren't settled. A state at a charge of 0 isn't counted, since some of the charge is in a band. If it is counted, then by HSE06's own states, at +1, 0 and −1, (0/−1) lies 0.01 eV inside the valence band. The energy of so spread a hole depends on the cell. At its one k-point, the perfect crystal's highest filled level lies 0.29 eV below the valence-band top, and the hole gains up to 0.12 eV by exchange with itself.", "A shallow level's depth isn't the hybrid's own, since the model takes the mass and permittivity that the study in r²SCAN used."], "on DD-RSH-CAM": ["Our DFT code then relaxed the perfect cell and three of the defect's structures in DD-RSH-CAM, on the same lattice but without dispersion forces. The perfect cell's atoms moved by up to 0.01 Å, which gained 0.02 eV, and the defect's structures were given the same moves beforehand. The valence-band top and the gap of 1.51 eV are DD-RSH-CAM's by our DFT code for the crystal's own cell, whose atoms were relaxed likewise, but on a k-mesh and with its symmetry kept. That widened the gap by 0.01 eV. DD-RSH-CAM's share of exact exchange falls from 100% at short range to 8% at long range, which is the inverse of the crystal's electronic permittivity, and is half way between at 0.4 Å. Where a band edge is made of d levels whose shell isn't full, DD-RSH-CAM's gap can be far too wide: by 1 to 3 eV in the monoxides from MnO to NiO (Liu et al., 2020, J. Phys.: Condens. Matter 32, 015502). In our tests it is 0.7 eV too wide in TiO₂, whose shell is empty, and in LiCoO₂, whose cobalt has no moment, it is 6.5 eV where HSE06 gives 4.2.", "At each structure's end our DFT code searched for a lower electronic state, with the net spin free. The atoms were held in that search, so it can miss a state that is lower only once they have moved. For the states that count it found none more than 0.03 eV lower.", "With r²SCAN+rVV10, VASP also relaxed the states that are stable or nearly so in a larger supercell, of 114 atoms whose images lie 14.4 Å apart, and corrected them likewise. That changed their energies by +0.01 eV at −1. In that cell they and the perfect crystal were last relaxed with four k-points in place of one, which by itself changed their energies by up to 0.01 eV. DD-RSH-CAM wasn't run in that cell, and its energies at those charges are given the same changes. Any other charge takes the change of the nearest one that was repeated.", "As the Fermi level rises through the gap, the defect's charge goes from 0 to −1. (0/−1) is shallow: no deeper state of its hole was found, and a hydrogen-like model with a calculated band mass of 0.84 free-electron masses binds it by roughly 0.093 eV. No positive state was found to be stable in the gap (though the crossing (+1/−1) lies only 0.03 eV inside the valence band).", "Counting from the valence-band top, the study from r²SCAN+rVV10's energies, in HSE06's gap of 1.5 eV, has (0/−1) shallow, about 0.093 eV from the valence-band top by a hydrogen-like model.", "At a charge of −1, it has 6 Se at 2.55 to 2.58 Å.", "At a charge of +1 it can rearrange, but the best such structure that was found misses being stable by 0.15 eV where it comes nearest: it has 1 Se at 1.71 Å, and two Se have formed a bond of 2.83 Å.", "In DD-RSH-CAM some of the charge is in a band at a charge of 0, so that state is left out.", "The defect's own relaxation in DD-RSH-CAM gained 0.09 eV at +1 and 0.01 eV at −1.", "These further numbers aren't settled. A state at a charge of 0 isn't counted, since some of the charge is in a band. If it is counted, then by DD-RSH-CAM's own states, at +1, 0 and −1, (0/−1) lies 0.05 eV above the valence-band top. The energy of so spread a hole depends on the cell. At its one k-point, the perfect crystal's highest filled level lies 0.27 eV below the valence-band top, and the hole gains up to 0.15 eV by exchange with itself.", "A shallow level's depth isn't the hybrid's own, since the model takes the mass and permittivity that the study in r²SCAN used."]}, "run_times": ["HSE06 single point, with a search for lower states, in our DFT code (54 atoms): 921 s on 8 vCPUs (Intel Xeon).", "HSE06 relaxation, with a search for lower states, in our DFT code (54 atoms): 381 s on 8 vCPUs (AMD EPYC).", "HSE06 band edges of the host in our DFT code, 2 runs (6 atoms): 9 to 44 s each on 16 vCPUs (AMD EPYC, Intel Xeon).", "HSE06 relaxation of the host's own cell in our DFT code (6 atoms): 26 s on 8 vCPUs (Intel Xeon).", "HSE06 relaxation, with a search for lower states, in our DFT code, 3 runs (55 atoms): 20 to 24 s each on one H200.", "DD-RSH-CAM single point, with a search for lower states, in our DFT code (54 atoms): 947 s on 8 vCPUs (AMD EPYC).", "DD-RSH-CAM relaxation, with a search for lower states, in our DFT code, 4 runs (54 to 55 atoms): 438 to 1,439 s each on 8 vCPUs (AMD EPYC).", "DD-RSH-CAM band edges of the host in our DFT code, 2 runs (6 atoms): 12 to 24 s each on 16 vCPUs (AMD EPYC, Intel Xeon).", "DD-RSH-CAM relaxation of the host's own cell in our DFT code (6 atoms): 17 s on 8 vCPUs (Intel Xeon).", "HSE06 single point of a reference in our DFT code (2 atoms): 5 s on 8 vCPUs (AMD EPYC).", "r²SCAN+rVV10 single point, with a search for lower states, in our DFT code, 2 runs (54 to 55 atoms): 144 to 249 s each on 8 vCPUs (AMD EPYC, Intel Xeon).", "r²SCAN+rVV10 single point of a reference in our DFT code (2 atoms): 4 s on 8 vCPUs (AMD EPYC)."]}